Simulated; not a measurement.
{"formula": "Co2FeGeO6", "space_group": "R3", "property": "infrared spectrum", "method": {"name": "r²SCAN+U (U = 2.3 eV on Co and 2.5 eV on Fe), from the harmonic vibrations at Γ and the Born charges, with those charges from Berry phases, and with the electronic permittivity in HSE06", "program": "dft", "known_error": "In our tests of r²SCAN on 200 measured infrared and Raman lines of 41 crystals, half of the frequencies were within 1.6% and nine in ten within 7%, soft ones worst, but no intensity was compared with a measurement; none of those tests was on a magnet."}, "notes": ["In our tests HSE06's electronic permittivity was 5% below the measured one in MnO, and 7 to 25% below PBEsol+U's in four oxides.", "By symmetry, the optical modes are 9A + 9E, seen in both Raman and infrared spectra.", "Only a few kinds of bond are examined in naming a mode's motion, so it may also stretch others.", "The lines are at their harmonic, transverse frequencies. Stability away from Γ wasn't calculated. Intensities are areas, averaged over directions and for a mole of the formula as it's written. A relative one has the largest as 100. Brackets give the direction of the field that is absorbed. Only the main shares of the kinetic energy are given.", "The remaining notes are on the crystal's structure and ground state.", "In our tests on oxides, the gap in r²SCAN with a U missed measured ones by 0.5 eV on average, and was about as often too wide as too narrow.", "r²SCAN+U can choose the wrong magnetic order, or give one to a crystal that really has none."], "values": {"infrared_active_lines": 18, "strongest_line_cm-1": 530, "its_intensity_km_per_mol": 2805, "total_intensity_km_per_mol": 7223, "highest_polar_longitudinal_frequency_cm-1": 715, "lines": [{"frequency_cm-1": 178, "symmetry": "A (∥ c)", "relative_intensity": 1, "raman_active": true, "kinetic_energy": "Co 69%, Fe 23%"}, {"frequency_cm-1": 231, "symmetry": "E (⊥ c)", "relative_intensity": 3, "raman_active": true, "kinetic_energy": "Co 47%, Fe 33%"}, {"frequency_cm-1": 250, "symmetry": "A (∥ c)", "relative_intensity": 20, "raman_active": true, "kinetic_energy": "Fe 30%, Co 26%, Ge 23%"}, {"frequency_cm-1": 250, "symmetry": "E (⊥ c)", "relative_intensity": 9, "raman_active": true, "kinetic_energy": "Co 41%, Fe 38%"}, {"frequency_cm-1": 287, "symmetry": "A (∥ c)", "relative_intensity": 8, "raman_active": true, "kinetic_energy": "Ge 38%, Fe 25%, Co 21%"}, {"frequency_cm-1": 309, "symmetry": "E (⊥ c)", "relative_intensity": 9, "raman_active": true, "kinetic_energy": "O 75%"}, {"frequency_cm-1": 352, "symmetry": "E (⊥ c)", "relative_intensity": 21, "raman_active": true, "kinetic_energy": "O 47%, Ge 31%, Co 18%"}, {"frequency_cm-1": 402, "symmetry": "E (⊥ c)", "relative_intensity": 13, "raman_active": true, "kinetic_energy": "O 73%, Co 23%"}, {"frequency_cm-1": 419, "symmetry": "A (∥ c)", "relative_intensity": 1, "raman_active": true, "kinetic_energy": "O 63%, Co 24%"}, {"frequency_cm-1": 451, "symmetry": "A (∥ c)", "relative_intensity": 0, "raman_active": true, "kinetic_energy": "O 99%"}, {"frequency_cm-1": 473, "symmetry": "E (⊥ c)", "relative_intensity": 3, "raman_active": true, "kinetic_energy": "O 94%", "motion": "stretches Ge–O and Co–O"}, {"frequency_cm-1": 530, "symmetry": "E (⊥ c)", "relative_intensity": 100, "raman_active": true, "kinetic_energy": "O 76%, Co 20%", "motion": "stretches Co–O"}, {"frequency_cm-1": 551, "symmetry": "A (∥ c)", "relative_intensity": 45, "raman_active": true, "kinetic_energy": "O 74%, Co 22%", "motion": "stretches Co–O"}, {"frequency_cm-1": 563, "symmetry": "A (∥ c)", "relative_intensity": 6, "raman_active": true, "kinetic_energy": "O 98%", "motion": "stretches Ge–O and Co–O"}, {"frequency_cm-1": 576, "symmetry": "E (⊥ c)", "relative_intensity": 15, "raman_active": true, "kinetic_energy": "O 95%", "motion": "stretches Co–O"}, {"frequency_cm-1": 610, "symmetry": "A (∥ c)", "relative_intensity": 0, "raman_active": true, "kinetic_energy": "O 96%", "motion": "stretches Co–O"}, {"frequency_cm-1": 664, "symmetry": "E (⊥ c)", "relative_intensity": 4, "raman_active": true, "kinetic_energy": "O 97%", "motion": "stretches Co–O and Ge–O"}, {"frequency_cm-1": 712, "symmetry": "A (∥ c)", "relative_intensity": 0, "raman_active": true, "kinetic_energy": "O 100%", "motion": "stretches Ge–O"}]}, "structure": {"cell": {"a": 4.945, "c": 13.596}, "sites": [["Co", "3a", 0, 0, 0], ["Co", "3a", 0, 0, 0.4787], ["Fe", "3a", 0, 0, 0.2016], ["Ge", "3a", 0, 0, 0.6863], ["O", "9b", 0.0085, 0.6972, 0.5975], ["O", "9b", 0.0465, 0.3499, 0.7534]], "relaxed_in": "r²SCAN+U (U = 2.3 eV on Co and 2.5 eV on Fe)", "starting_structure": "a calculated one from the Alexandria database"}, "ground_state": {"method": "r²SCAN+U", "program": "dft", "energy_above_hull_meV_per_atom": 41, "magnetic_order": "antiferromagnetic"}, "notes_on_the_results": {"notes": ["The Born charges, as means over directions and each element's atoms, are 2.20 for Co, 3.86 for Fe, 4.33 for Ge and −2.10 for O. A line's dipole needn't follow from the mean Born charges, since their principal values run from −2.89 to −1.31 for O."]}, "run_times": {"this_property": ["r²SCAN+U finite-difference Γ-point phonons with their ground state (20 atoms, 98 k-points, spin-polarised): 13 min on 16 vCPUs (Intel Xeon).", "r²SCAN+U single point with Berry-phase polarisation, 21 runs (20 atoms, 6×6×6 k-mesh, spin-polarised): 36 s to 4.0 min each on 16 vCPUs, summing to 38 min.", "HSE06 single point (20 atoms, 32 k-points, spin-polarised): 3.0 min on 16 vCPUs (Intel Xeon).", "HSE06 DFPT permittivity and Born charges with their ground state (20 atoms, 32 k-points, further k-points of its own for the field's response, spin-polarised): 3.7 min on 32 vCPUs (AMD EPYC).", "Together these used 16 vCPU-hours."]}}